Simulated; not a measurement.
{"formula": "Pt2InSn", "space_group": "P-6m2", "property": "optical response and colour of a metal", "method": {"name": "r²SCAN", "program": "dft", "known_error": "In our tests on 21 metals, its reflectance near 633 nm missed the measured one by 4 percentage points in the median, but by 19 to 28 in copper, TiN and AuAl₂, and in an earlier test by 38 in VN."}, "notes": ["The spectrum is that of independent particles, without local fields or spin–orbit coupling. The free electrons' damping isn't calculated, but taken as 0.1 eV. The transitions between bands are smeared by 0.1 eV, and their lifetimes, which would smooth peaks and dips, are left out.", "A reflectance is a flat surface's at normal incidence, and the colour is that of its mirror reflection in daylight. They and ε are means over polarisations. The film is free-standing and has that mean ε, and the sunlight is AM1.5G. The sphere is far smaller than the wavelength, and a value for a range is a mean over photon energy. The dip is the lowest clear local minimum from 390 to 750 nm, and its place is only rough.", "The lowest plasmon is taken as the first energy at which ε₁ rises through zero with an ε₂ under 2, or under 5 if that zero is sharp. The strongest peak of energy loss can lie far higher. Over 8 eV ε₁ often grazes zero, so the plasmon can be many eV wide, and another zero could have counted. Its energy hasn't been tested against measurement."], "structure": {"cell": {"a": 4.12, "c": 5.519}, "sites": [["Pt", "2g", 0, 0, 0.251], ["In", "1c", "1/3", "2/3", 0], ["Sn", "1f", "2/3", "1/3", 0.5]], "relaxed_in": "r²SCAN", "starting_structure": "a calculated one from the Open Quantum Materials Database"}, "values": {"unscreened_plasma_energy_of_free_electrons_eV": 7.37, "least_unscreened_plasma_energy_over_polarisations_eV": 5.4, "polarisation_of_plasmon_and_onset": "across c", "lowest_plasmon_eV": 12.48, "interband_onset_eV": null, "reflectance_percent": {"450 nm": 48, "550 nm": 57, "633 nm": 63, "650 nm": 62}, "permittivity_at_633_nm": {"ε1": -10, "ε2": 11}, "dip_in_reflectance": {"wavelength_nm": 480, "reflectance_percent": 44}, "interband_ε2": {"0.5 eV": 16, "0.75 eV": 7.5, "1 eV": 8.3, "1.25 eV": 14, "1.5 eV": 21, "2 eV": 9.8, "3 eV": 9.7, "5 eV": 8.6}, "plasmonic_quality_−ε1/ε2_at_633_nm": 0.91, "colour_CIELAB": {"L*": 80, "a*": 6, "b*": 9, "C*": 11}, "sunlight_absorbed_by_an_opaque_piece_percent": 34, "daylight_through_a_10_nm_film_percent": 42, "width_of_hyperbolic_range_eV": 0.0, "absorption_of_a_small_sphere_in_water_um2_per_um3": {"400 to 700 nm": 18, "700 to 1350 nm": 7.2}, "mean_interband_ε2_from_800_to_2500_nm": 12}, "ground_state": {"method": "r²SCAN", "program": "dft", "energy_above_hull_meV_per_atom": 1, "magnetic_order": "none"}, "notes_on_the_results": {"notes": ["The free electrons' plasma energy is 7.37 eV (8.2 across c and 5.4 along c). The plasmon is given for light polarised across c, where the crystal conducts best. That polarisation's ε₁ first rises through zero at 9.28 eV, but with an ε₂ of 2.8 that is too damped to count as a plasmon. With such a loss a zero counts only if its width is under a fifth of its energy, and this one's width is more than that energy. The lowest zero that is sharp, or has little loss, is the plasmon at 12.48 eV. By axis, the lowest plasmons are: none under 8 eV across c and 1.62 eV along c.", "Up to 8 eV, the mean ε₂ of the transitions between bands has local peaks of 21 at 1.5 eV and 11 at 2.8 eV. For light polarised across c, the ε₂ of the transitions between bands is already over 1 at 0.3 eV, the lowest energy that is looked at, so no onset is given. A clear window, in which it stays under 1 just above the plasmon, is looked for only where the plasmon lies under 5 eV.", "At 633 nm, by axis, ε is −18 + 12i across c and 5.5 + 8.2i along c. Depending on the polarisation, it reflects 78% across c and 32% along c, a contrast of 46 points.", "Between 0.5 and 5 eV, a small sphere of it in water absorbs with its most prominent peak at 1.51 eV, where its cross-section for each volume is 16 μm² per μm³ and ε is −3.5 + 4.0i for the polarisation that absorbs most. By 5 eV that cross-section has risen further, to 66. The sphere's plasmon needs ε₁ near −3.5 and a small ε₂.", "From 1.62 eV to 4.75 eV, ε₁ is negative for one polarisation and positive for another. But to count as hyperbolic it has to be larger in size than ε₂ in both, and no such range is 0.05 eV wide. Within that stretch it comes nearest at 1.84 eV, where ε is −21 + 16i across c and 4.8 + 6.5i along c."]}, "run_times": {"this_property": ["r²SCAN single point with independent-particle optics (4 atoms, 968 k-points, 68 bands, k·p interpolation between the k-points): 49 s on 4 vCPUs (AMD EPYC)."]}}